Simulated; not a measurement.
{"formula": "KNaPt(CN)4·3H2O", "space_group": "Cc", "property": "band gap under pressure", "method": {"name": "r²SCAN+rVV10, from cells of slightly less and more volume with the shape and atoms relaxed, at 0 K", "program": "dft", "known_error": "In our tests of r²SCAN on nine mostly stiff crystals without moments, the gap's dE/d ln V was on average 1.0 eV from the measured one and its dE/dP 7 meV per GPa, though a soft crystal's error per GPa can be many times that."}, "notes": ["The slopes leave out spin–orbit coupling, which can change them.", "The remaining notes are on the crystal's structure and ground state.", "In our tests on compounds of Rh, Ir, Pd, Pt or Au with oxygen or a halogen, the gap in r²SCAN+rVV10 was typically 30 to 50% narrower than HSE06's, which may itself be too wide.", "With spin–orbit coupling a gap in r²SCAN+rVV10 is usually too narrow, so it needn't be nearer the real one than the gap without."], "caution": "The crystal's structure or ground state is in some doubt; see the notes after the results.", "values": {"gap_slope_with_pressure_meV_per_GPa": -231, "gap_slope_with_log_volume_eV": 5.92, "least_direct_gap_slope_with_log_volume_eV": 5.91, "hydrostatic_bulk_modulus_GPa": 25.7}, "structure": {"cell": {"a": 12.729, "b": 13.58, "c": 6.257, "beta": 113.92}, "sites": [["K", "4a", 0.0077, 0.2441, -0.0006], ["Na", "4a", 0.2371, 0.4073, 0.4663], ["Pt", "4a", 0.2763, 0.0032, 0.4937], ["C", "4a", 0.114, 0.0399, 0.8462], ["C", "4a", 0.2293, 0.1433, 0.4548], ["C", "4a", 0.3261, 0.1359, 0.0238], ["C", "4a", 0.4388, 0.0453, 0.6524], ["O", "4a", 0.1278, 0.3319, 0.7497], ["O", "4a", 0.2782, 0.4348, 0.1378], ["O", "4a", 0.412, 0.3548, 0.7601], ["N", "4a", 0.0188, 0.0661, 0.7641], ["N", "4a", 0.0335, 0.4291, 0.2503], ["N", "4a", 0.2047, 0.2263, 0.4321], ["N", "4a", 0.3569, 0.2171, 0.0351], ["H", "4a", 0.0677, 0.3678, 0.6269], ["H", "4a", 0.1509, 0.2806, 0.6688], ["H", "4a", 0.235, 0.3915, 0.0067], ["H", "4a", 0.3591, 0.4268, 0.1667], ["H", "4a", 0.3964, 0.3082, 0.8634], ["H", "4a", 0.4608, 0.4042, 0.8647]], "relaxed_in": "r²SCAN+rVV10", "starting_structure": "a measured one from the Crystallography Open Database"}, "ground_state": {"method": "r²SCAN+rVV10", "program": "dft", "energy_above_hull_meV_per_atom": 133, "band_gap_eV": 1.23, "band_gap_with_spin_orbit_eV": 1.13, "magnetic_order": "none"}, "notes_on_the_results": {"notes": ["With 2% less and more volume (steps of 0.02 in ln V), and the shape and atoms relaxed, the pressure changes by +0.54 and −0.48 GPa, which is a bulk modulus of 25.7 GPa. Each 1% of volume changes a by 0.35%, b by 0.31% and c by 0.49%, and the angles too.", "The r²SCAN+rVV10 gap changes by −119 meV when squeezed and by +118 meV when stretched, so dE/d ln V is 5.92 eV and dE/dP is −230.8 meV per GPa.", "The gap stays direct, so the least direct gap has nearly the same slope.", "The remaining notes are on the crystal's structure and ground state.", "Its volume ends 6% smaller than in the measured structure from which it began."]}, "run_times": {"this_property": ["r²SCAN+rVV10 relaxation in a fixed cell, 9 runs (40 atoms, 90 k-points): from 28 s (3 steps) to 90 s (6 steps) on 16 vCPUs (AMD EPYC), summing to 7.8 min.", "r²SCAN+rVV10 single point with band energies, 3 runs (40 atoms, 24 k-points, bands at 51 k-points): 20 to 24 s each on 16 vCPUs (AMD EPYC), summing to 68 s.", "Together these used 2.4 vCPU-hours."]}}